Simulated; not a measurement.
{"formula": "ZrNiCuAl", "space_group": "F-43m", "property": "Bader charges", "method": {"name": "r²SCAN, with Bader's analysis of the density", "program": "our DFT code", "known_error": "In our tests on over 100 crystals, our DFT code's and VASP's mean charges of an element differed by 0.01 e in the median, and by about 0.3 e at most, in perchlorates, where our DFT code's match a calculation with all the electrons."}, "notes": ["A Bader charge is not an oxidation state: in a salt it's usually smaller, and in an alloy it also counts how the atoms share the space.", "Our own script averages the atoms' charges, and gives any maximum of the density on a bond between two like atoms of a non-metal or metalloid to those atoms.", "Electrons between the atoms, as in an electride, count as an atom's unless the density has a maximum there."], "values": {"mean_charges_e": {"Zr": 1.49, "Ni": -1.43, "Cu": -1.04, "Al": 0.98}, "mean_basin_volumes_Å3": {"Zr": 13.3, "Ni": 17.7, "Cu": 16.3, "Al": 10.5}}, "structure": {"cell": {"a": 6.139}, "sites": [["Zr", "4a", 0, 0, 0], ["Ni", "4c", 0.25, 0.25, 0.25], ["Cu", "4d", 0.75, 0.75, 0.75], ["Al", "4b", 0.5, 0.5, 0.5]], "relaxed_in": "r²SCAN", "starting_structure": "a calculated one from the Open Quantum Materials Database"}, "ground_state": {"method": "r²SCAN", "program": "our DFT code", "energy_above_hull_meV_per_atom": 12, "magnetic_order": "none"}, "run_times": {"this_property": ["Our DFT code, r²SCAN single point with Bader charges (4 atoms, 15×15×15 k-mesh): 15 s on 4 vCPUs (AMD EPYC)."]}}